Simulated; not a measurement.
{"formula": "CoIn4", "space_group": "Im-3m", "property": "magnetic ground state among collinear orders", "method": {"name": "r²SCAN", "program": "dft", "known_error": "On metals of V to Ni other than oxides and halides in our tests, it told rightly whether a magnet has a net moment or is an antiferromagnet in 82 of 96, made strong magnets' net moments 14% too large on average, and gave moments to 13 of 22 that have no magnetic order."}, "notes": ["The moments are spins alone, and a site's is that within a sphere whose radius is about 0.4 of its atom's shortest bond.", "Moments that are too large can reverse the polarisation's sign, as they do in iron.", "r²SCAN puts the magnetic metals Cr, Fe and Co too low in energy beside many of their compounds, so one that has been made can seem unstable, most of all where that element is among its competing phases.", "In our tests r²SCAN made most magnetic metals' net moments too large, a few by over half. A weak moment can be several times too large, and even a large one may not be real."], "caution": "Some of these results are doubtful; see the notes after them.", "values": {"magnetic_order": "ferromagnetic", "kind_of_order_is_decided_in_this_method": true, "net_moment_μB_per_formula_unit": 1.27, "magnetisation_T": 0.13, "site_moments_μB": {"Co": 1.29}, "spin_polarisation_at_fermi_level_percent": -1, "list_of_orders": [{"order": "parallel spins", "energy_meV_per_magnetic_atom": 0}, {"order": "spins opposed in half of the Co–Co pairs at 5.30 Å and all at 6.12 Å", "energy_meV_per_magnetic_atom": 64}, {"order": "spins opposed in 1/4 of the Co–Co pairs at 5.30 Å and 1/3 at 6.12 Å", "energy_meV_per_magnetic_atom": 73}, {"order": "spins opposed in half of the Co–Co pairs at 5.30 Å and 2/3 at 6.12 Å (1.0 μB on Co)", "energy_meV_per_magnetic_atom": 125}]}, "structure": {"cell": {"a": 6.123}, "sites": [["Co", "2a", 0, 0, 0], ["In", "8c", 0.25, 0.25, 0.25]], "relaxed_in": "r²SCAN", "starting_structure": "a calculated one from the Alexandria database"}, "ground_state": {"method": "r²SCAN", "program": "dft", "energy_above_hull_meV_per_atom": 16}, "notes_on_the_results": {"notes": ["By their coarse meshes of k-points, the list's energies can be several meV off.", "The polarisation is averaged over about 0.1 eV, and is negative since it favours the minority spin.", "This is the lowest state found from six collinear starts. The list's distances and energies, per Co, are from rougher runs with fewer k-points, on the structure relaxed from parallel spins. With the two compared states relaxed and with the full k-points, the best other state of short period lies 117 meV per Co higher. An order that turns over less often, as with two layers up and two down, lies closer to parallel spins, at +64 meV per Co in the rougher runs, but isn't counted as the best other state. The list leaves out the state without moments, which lies at +180."]}}